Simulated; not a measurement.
{"material": "amorphous SiO₂/largely crystalline HfO₂ with an oxide layer of Zr, at 10.9×10¹⁴ cations/cm²", "family": "thinner and thicker dipole layers between amorphous silica and largely crystalline hafnia", "design": {"dopant": "Zr", "codopant": null, "share": 50, "cations": 12}, "added_cations_1e14_per_cm2": {"Zr": 10.88}, "method": "Learned potentials made this structure. NEP89 quenched the two films, and PET-MAD relaxed them, and then, with every mass set to 25 u, melted the middle of the stack at 5000 K, held it at 3200 K for 4.5 ps, cooled it to 1400 K in 9 ps and then to 100 K, and relaxed it. r²SCAN at 500 eV (PAW, Γ point, dipole correction) then relaxed it for up to 12 steps, towards 0.12 eV/Å. Atoms tagged 0 stayed where the potentials put them, and those tagged 2 moved as one body. The undoped stacks' and crystalline oxides' values were calculated beforehand in the DFT code, with the same PAW files. A threshold shift is the vacuum step of a blank, which is the same stack with a layer of HfO₂, less this stack's. The blank's layer has as many cations as this one. What HSE06 adds to the blank is taken from a blank with eight. No cell was tested for whether bonds still join the silica to the hafnia.", "check_against_measurements": "At this dose the method failed its check. With La, Al and Y, mean shifts from the blank were 0.37 V off, where predicting no shift gives 0.29, though the three came out in the measured order. From the stack with no layer, which wasn't the check's zero, they were 0.20 V off. The measured values were interpolated or scaled from other doses, and the other elements and quantities are unchecked at this one. No measured shift was compared for Zr.", "limits": "There is no silicon channel, gate metal or fixed charge, and the layer was put at the interface by hand. The potentials have no explicit long-range electrostatics. PET-MAD's energies favour large dipoles more than r²SCAN's do, so it probably exaggerates differences between layers. The slab's free faces can set its gap. The melt's height is fixed by an assumed volume for each oxide, which the added thickness mostly repeats.", "note": "This is one small glass. Its step scatters from glass to glass by 0.6 to 1.2 V, depending on the layer, so only the mean of many is a prediction. A state's shares are as the DFT code divides it among the atoms, and another division would give other shares.", "zero_of_the_shifts": "The blank only adds HfO₂ to HfO₂, which should shift nothing, yet its vacuum step lies 0.41 ± 0.05 V from that of the stack with no layer, for an unknown cause. So the zero of these shifts is unsure by about that much, and those from the blank were mostly more negative than the measured ones. This layer's mean shift is negative from the blank and positive from the stack with no layer, so the calculation doesn't show which way it moves a threshold.", "threshold_shift_of_all_cells_V": {"mean": -0.118, "standard_error": 0.066, "cells": 128, "mean_from_the_stack_with_no_layer": 0.292}, "r2SCAN": {"vacuum_step_hafnia_less_silica_eV": -1.688, "slab_gap_eV": 4.126, "highest_filled_state_shares": {"O": 0.94, "Si": 0.01, "Hf": 0.01, "Zr": 0.03}, "lowest_empty_state_shares": {"O": 0.37, "Si": 0.0, "Hf": 0.19, "Zr": 0.44}, "threshold_shift_V": -0.026, "largest_force_left_eV_per_angstrom": 0.113, "dopants": {"Zr": {"effective_coordination_number": 4.97, "oxygen_bond_angstrom": 2.062, "share_of_its_oxygens_on_Si": 0.4, "share_of_its_oxygens_on_Hf": 0.55}}, "Si_O_Si_bridges": 38, "oxygens_on_one_Si": 20, "O_O_bonds": 0}, "structure_from_the_learned_potentials": {"cell_angstrom": [10.5, 10.5, 30.0], "elements": "O Si Si O O Si Si O O Si O O O O O O Si Si O O O O O Si O O O O O Si O O Si Si Si O O O O O Si O Si O O Si O Si O O O O O O Si Si Si O Si O Si O O O O O Si Si Si O O O O O O O Hf O O Hf Hf O Hf O Hf O O Hf O O O Hf O O Hf O Hf O O Hf O O O O Hf O O O Hf Hf O O O Hf O Hf O Hf O O O Hf O Hf O Hf O O O Hf O O Hf O O Hf O Hf O O O Hf O O O O O O O O O O O O O Zr O Zr Zr O O O Zr O Zr O O O Zr Zr O O Zr O Zr Zr O Zr O Zr", "tags": "011101101001001000001100111100000101100011010011010001100011010011011000122121121211212112122221111211222212211222212111211221121211122122112122111111111111111111111111111111111111", "positions_angstrom": [[3.617, 1.126, 7.175], [8.49, 0.585, 11.677], [5.525, 2.606, 11.38], [6.78, 2.871, 12.345], [2.63, 7.328, 5.349], [6.081, 6.511, 12.347], [5.175, 3.678, 15.554], [6.095, 4.151, 5.586], [1.106, 2.975, 17.375], [1.507, 3.139, 5.971], [9.418, 0.23, 5.802], [1.885, 8.255, 9.762], [2.141, 4.634, 5.732], [0.182, 6.115, 5.794], [6.134, 2.808, 9.898], [10.441, 2.784, 5.639], [6.279, 2.517, 5.776], [1.749, 6.162, 6.125], [7.219, 9.412, 6.654], [8.988, 1.961, 7.725], [0.879, 1.851, 14.977], [7.884, 8.106, 15.411], [2.459, 2.173, 5.075], [8.832, 9.543, 6.755], [4.381, 3.742, 11.554], [4.536, 8.68, 10.816], [1.418, 9.654, 14.224], [1.775, 7.502, 12.729], [9.32, 8.074, 6.359], [2.61, 7.685, 8.444], [4.846, 8.746, 6.115], [6.202, 2.205, 7.375], [6.778, 5.261, 6.576], [0.89, 1.534, 16.583], [9.443, 6.507, 6.73], [8.227, 0.897, 10.119], [4.887, 1.146, 11.573], [1.699, 2.822, 7.566], [9.465, 6.393, 8.362], [7.808, 2.2, 5.324], [1.052, 4.363, 11.796], [5.908, 6.511, 10.714], [3.26, 8.761, 5.892], [8.696, 4.853, 10.397], [5.09, 1.649, 5.059], [9.194, 1.832, 6.101], [2.794, 1.579, 9.639], [1.494, 1.436, 10.589], [9.324, 9.931, 8.254], [9.562, 9.832, 11.984], [3.969, 6.852, 8.758], [2.619, 8.9, 7.37], [6.53, 4.688, 8.076], [0.24, 1.211, 9.592], [3.915, 4.508, 12.893], [3.077, 2.262, 8.202], [6.088, 8.315, 7.022], [6.265, 6.781, 6.531], [9.821, 5.954, 9.915], [1.482, 0.233, 11.695], [3.602, 1.123, 5.544], [0.75, 5.199, 10.402], [8.343, 5.433, 6.231], [1.749, 6.509, 7.732], [7.2, 10.402, 12.402], [2.115, 0.444, 16.855], [5.746, 3.326, 8.453], [9.323, 0.91, 8.911], [5.086, 7.569, 9.764], [5.972, 8.356, 8.654], [3.092, 10.142, 5.042], [4.138, 3.494, 8.302], [6.604, 4.481, 19.311], [0.113, 8.063, 22.935], [0.162, 9.814, 24.89], [8.988, 1.156, 19.427], [1.528, 9.812, 23.415], [3.736, 4.558, 19.34], [1.222, 4.62, 19.424], [6.777, 2.806, 23.433], [0.039, 8.244, 20.698], [5.365, 1.061, 22.945], [7.892, 2.809, 19.81], [6.473, 2.8, 21.308], [9.368, 4.557, 24.525], [0.489, 5.478, 15.495], [8.22, 9.81, 24.955], [10.32, 4.601, 20.861], [1.188, 6.386, 21.282], [7.888, 4.556, 23.146], [6.529, 6.219, 21.209], [6.776, 6.307, 23.433], [2.963, 9.811, 24.949], [8.222, 6.31, 24.955], [1.527, 2.812, 23.412], [6.446, 9.838, 21.243], [5.254, 7.94, 20.728], [9.788, 7.507, 13.528], [1.246, 2.825, 21.22], [6.78, 9.808, 23.429], [1.223, 9.853, 21.333], [4.046, 9.729, 20.399], [5.406, 2.806, 24.905], [5.361, 4.555, 22.947], [1.526, 6.313, 23.414], [2.643, 8.063, 23.131], [9.228, 9.767, 21.098], [7.891, 8.058, 23.141], [9.367, 8.059, 24.525], [5.154, 4.567, 20.834], [9.364, 8.755, 18.731], [5.362, 8.052, 22.946], [8.221, 2.806, 24.958], [9.369, 1.059, 24.524], [5.407, 6.304, 24.906], [2.688, 9.994, 18.874], [0.111, 4.561, 22.933], [5.068, 1.03, 20.833], [2.34, 4.813, 12.703], [9.218, 2.878, 21.287], [0.164, 2.812, 24.89], [5.517, 0.697, 17.499], [6.825, 7.978, 19.407], [4.11, 4.56, 24.527], [5.406, 9.808, 24.896], [2.545, 6.305, 19.716], [1.432, 1.003, 19.39], [2.645, 1.06, 23.129], [4.156, 7.359, 18.885], [4.11, 8.059, 24.527], [3.937, 2.726, 21.062], [9.284, 6.445, 20.498], [10.46, 1.013, 20.865], [2.641, 4.564, 23.131], [0.163, 6.31, 24.891], [0.951, 7.244, 14.601], [0.116, 1.066, 22.933], [4.111, 1.059, 24.525], [5.357, 2.193, 16.245], [3.955, 1.321, 18.891], [7.894, 1.058, 23.138], [7.765, 6.16, 19.216], [2.964, 2.811, 24.942], [2.964, 6.313, 24.946], [4.184, 9.686, 17.286], [4.242, 4.655, 16.458], [9.184, 4.244, 19.119], [0.244, 8.283, 16.169], [6.106, 6.613, 17.006], [6.438, 1.204, 19.303], [10.053, 0.731, 16.973], [1.326, 2.791, 11.453], [7.384, 5.702, 12.912], [4.328, 3.566, 14.153], [4.385, 10.047, 14.1], [7.524, 6.135, 15.837], [1.632, 8.25, 19.35], [3.016, 9.629, 15.406], [0.4, 4.957, 17.352], [8.82, 5.962, 17.355], [7.262, 10.167, 17.452], [9.208, 10.244, 14.577], [8.384, 4.076, 12.153], [6.344, 8.039, 12.884], [2.526, 2.862, 19.569], [9.235, 1.827, 12.422], [2.066, 6.085, 17.651], [4.73, 5.92, 13.034], [9.234, 9.432, 16.653], [8.302, 8.735, 13.52], [10.247, 4.428, 12.748], [3.994, 6.336, 21.184], [0.246, 0.666, 13.538], [9.806, 7.342, 10.728], [5.185, 9.859, 12.288], [7.838, 9.865, 19.559], [6.643, 4.37, 15.374], [4.03, 6.531, 16.986], [3.042, 7.61, 15.524], [0.814, 8.478, 11.407]]}, "structure_after_r2SCAN": {"cell_angstrom": [10.5, 10.5, 30.0], "elements": "O Si Si O O Si Si O O Si O O O O O O Si Si O O O O O Si O O O O O Si O O Si Si Si O O O O O Si O Si O O Si O Si O O O O O O Si Si Si O Si O Si O O O O O Si Si Si O O O O O O O Hf O O Hf Hf O Hf O Hf O O Hf O O O Hf O O Hf O Hf O O Hf O O O O Hf O O O Hf Hf O O O Hf O Hf O Hf O O O Hf O Hf O Hf O O O Hf O O Hf O O Hf O Hf O O O Hf O O O O O O O O O O O O O Zr O Zr Zr O O O Zr O Zr O O O Zr Zr O O Zr O Zr Zr O Zr O Zr", "tags": "011101101001001000001100111100000101100011010011010001100011010011011000122121121211212112122221111211222212211222212111211221121211122122112122111111111111111111111111111111111111", "positions_angstrom": [[3.617, 1.126, 7.175], [8.347, 0.718, 11.566], [5.405, 2.775, 11.369], [6.587, 3.12, 12.399], [2.63, 7.328, 5.349], [5.984, 6.677, 12.364], [4.968, 3.892, 15.4], [6.095, 4.151, 5.586], [0.854, 3.261, 17.208], [1.507, 3.139, 5.971], [9.418, 0.23, 5.802], [1.854, 8.235, 9.761], [2.141, 4.634, 5.732], [0.182, 6.115, 5.794], [6.111, 2.838, 9.918], [10.441, 2.784, 5.639], [6.279, 2.517, 5.776], [1.749, 6.162, 6.125], [7.219, 9.412, 6.654], [8.988, 1.961, 7.725], [0.655, 2.111, 14.81], [7.712, 8.345, 15.274], [2.459, 2.173, 5.075], [8.832, 9.543, 6.755], [4.271, 3.938, 11.406], [4.474, 8.776, 10.74], [1.234, 9.873, 14.166], [1.74, 7.68, 12.736], [9.32, 8.074, 6.359], [2.61, 7.685, 8.444], [4.846, 8.746, 6.115], [6.202, 2.205, 7.375], [6.778, 5.261, 6.576], [0.642, 1.816, 16.418], [9.443, 6.507, 6.73], [8.11, 0.95, 10.003], [4.738, 1.332, 11.598], [1.699, 2.822, 7.566], [9.465, 6.393, 8.362], [7.808, 2.2, 5.324], [0.936, 4.378, 11.761], [5.889, 6.607, 10.736], [3.26, 8.761, 5.892], [8.547, 4.964, 10.449], [5.09, 1.649, 5.059], [9.194, 1.832, 6.101], [2.752, 1.611, 9.644], [1.446, 1.469, 10.575], [9.324, 9.931, 8.254], [9.439, 10.0, 11.864], [3.969, 6.852, 8.758], [2.619, 8.9, 7.37], [6.53, 4.688, 8.076], [0.175, 1.257, 9.61], [3.786, 4.672, 12.758], [3.077, 2.262, 8.202], [6.088, 8.315, 7.022], [6.265, 6.781, 6.531], [9.738, 5.978, 9.914], [1.433, 0.248, 11.648], [3.602, 1.123, 5.544], [0.621, 5.142, 10.345], [8.343, 5.433, 6.231], [1.749, 6.509, 7.732], [7.049, 10.549, 12.285], [1.875, 0.747, 16.699], [5.746, 3.326, 8.453], [9.29, 0.911, 8.893], [5.054, 7.62, 9.753], [5.972, 8.356, 8.654], [3.092, 10.142, 5.042], [4.138, 3.494, 8.302], [6.265, 4.833, 19.125], [-0.314, 8.431, 22.719], [-0.266, 10.182, 24.674], [8.653, 1.505, 19.229], [1.1, 10.18, 23.199], [3.405, 4.924, 19.096], [0.883, 4.981, 19.236], [6.349, 3.174, 23.218], [-0.351, 8.583, 20.463], [4.938, 1.429, 22.729], [7.542, 3.153, 19.607], [6.069, 3.148, 21.087], [8.941, 4.925, 24.31], [0.186, 5.742, 15.339], [7.793, 10.178, 24.739], [9.926, 4.959, 20.635], [0.775, 6.744, 21.067], [7.46, 4.924, 22.931], [6.125, 6.585, 20.991], [6.349, 6.675, 23.217], [2.536, 10.179, 24.734], [7.795, 6.678, 24.739], [1.1, 3.18, 23.196], [6.066, 10.207, 21.046], [4.878, 8.295, 20.533], [9.73, 7.8, 13.384], [0.842, 3.184, 20.994], [6.352, 10.176, 23.213], [0.835, 10.202, 21.107], [3.677, 10.078, 20.23], [4.979, 3.174, 24.69], [4.933, 4.923, 22.731], [1.099, 6.681, 23.199], [2.215, 8.431, 22.915], [8.849, 10.116, 20.918], [7.464, 8.426, 22.926], [8.939, 8.427, 24.309], [4.778, 4.923, 20.618], [9.049, 9.072, 18.586], [4.935, 8.42, 22.73], [7.794, 3.174, 24.743], [8.941, 1.427, 24.308], [4.98, 6.672, 24.69], [2.352, 10.338, 18.706], [-0.316, 4.929, 22.718], [4.698, 1.403, 20.625], [2.214, 4.955, 12.583], [8.803, 3.256, 21.108], [-0.264, 3.18, 24.675], [5.244, 0.964, 17.343], [6.469, 8.358, 19.23], [3.682, 4.928, 24.311], [4.978, 10.176, 24.68], [2.176, 6.667, 19.528], [1.098, 1.352, 19.203], [2.217, 1.428, 22.913], [3.856, 7.676, 18.722], [3.682, 8.427, 24.311], [3.542, 3.098, 20.852], [8.891, 6.776, 20.226], [10.102, 1.37, 20.653], [2.213, 4.932, 22.915], [-0.265, 6.678, 24.676], [0.796, 7.502, 14.565], [-0.312, 1.434, 22.717], [3.684, 1.427, 24.31], [5.116, 2.413, 16.077], [3.632, 1.657, 18.709], [7.466, 1.426, 22.923], [7.352, 6.535, 18.932], [2.537, 3.179, 24.726], [2.536, 6.681, 24.731], [3.914, 9.965, 17.179], [4.021, 4.891, 16.254], [8.876, 4.51, 18.872], [0.024, 8.561, 16.101], [5.926, 6.817, 16.946], [6.114, 1.517, 19.122], [9.805, 1.019, 16.813], [1.24, 2.78, 11.518], [7.306, 5.952, 13.022], [4.157, 3.698, 13.997], [4.268, 10.23, 14.036], [7.291, 6.369, 15.652], [1.3, 8.582, 19.153], [2.854, 9.885, 15.307], [0.08, 5.227, 17.191], [8.567, 6.26, 17.165], [6.988, 10.465, 17.273], [9.035, 10.474, 14.43], [8.251, 4.227, 12.209], [6.179, 8.221, 12.859], [2.166, 3.211, 19.351], [9.038, 1.991, 12.298], [1.785, 6.371, 17.441], [4.616, 6.064, 12.99], [8.99, 9.709, 16.508], [8.169, 8.935, 13.393], [10.148, 4.472, 12.727], [3.588, 6.682, 21.003], [0.105, 0.864, 13.4], [9.76, 7.363, 10.721], [5.029, 10.009, 12.215], [7.494, 10.212, 19.396], [6.444, 4.565, 15.278], [3.784, 6.733, 16.892], [2.862, 7.87, 15.444], [0.737, 8.551, 11.375]]}, "run_times": ["melt and quench of 2 cells with the learned potential PET-MAD, 64 runs (180 atoms): 3,702 to 5,894 s each on 4 vCPUs (AMD EPYC, Intel Xeon).", "r²SCAN relaxation, 128 runs (180 atoms): 91 to 1,520 s each on 16 vCPUs (AMD EPYC, Intel Xeon).", "HSE06 single point, 4 runs (180 atoms): 464 to 622 s each on 16 vCPUs (AMD EPYC)."]}